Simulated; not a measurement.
{"formula": "AsSeI", "space_group": "P2_1/c", "property": "an insulator's quasiparticle gap, as photoemission measures it", "method": {"name": "G₀W₀, starting from the crystal as relaxed in r²SCAN+rVV10", "program": "dft", "settings": {"start": "r²SCAN"}, "as_run": ["G₀W₀ from r²SCAN, by the DFT code, on the structure that r²SCAN+rVV10 relaxed in the DFT code, with the screening's full dependence on frequency and without spin–orbit coupling or phonons."], "by_quantity": ["band gap, least direct gap: G₀W₀ from r²SCAN"], "in_general": "One step of many-body perturbation theory corrects a starting functional's band edges for screened exchange and correlation. Excitons, phonons and spin–orbit coupling, which usually lower absorption edges, are left out. Started from r²SCAN it averaged 0.1 eV above 24 simple solids' measured gaps, and started from HSE06 0.3, scattering by 0.2. From r²SCAN, shallow filled d levels left gaps too narrow, by 1.4 eV in CuCl and 0.5 in ZnO, probably partly because our basis is incomplete. The DFT code calculates the quasiparticle levels. Our own scripts extrapolate them in plane waves and k-points, interpolate the corrections onto the crystal's denser bands, and for heavy atoms may estimate spin–orbit coupling from its effect in r²SCAN."}, "notes": ["G₀W₀ from r²SCAN, by the DFT code, on the structure that r²SCAN+rVV10 relaxed in the DFT code, with the screening's full dependence on frequency and without spin–orbit coupling or phonons."], "values": {"band_gap_by_G₀W₀_from_r²SCAN_in_eV": 2.24, "least_direct_gap_by_G₀W₀_from_r²SCAN_in_eV": 2.3, "excess_of_the_least_direct_gap_over_the_band_gap_by_G₀W₀_from_r²SCAN_in_eV": 0.07}, "structure": {"cell": {"a": 8.903, "b": 4.097, "c": 13.001, "beta": 130.51}, "sites": [["As", "4e", 0.2207, 0.1269, 0.3616], ["Se", "4e", 0.0882, 0.5458, 0.1853], ["I", "4e", 0.3587, -0.0036, 0.0808]], "relaxed_in": "r²SCAN+rVV10", "starting_structure": "a measured one from the Crystallography Open Database"}, "notes_on_the_results": {"notes": ["Band gap by G₀W₀: 2.24 eV, indirect, from Γ to the zone-boundary point k = (0.5, 0, 0). The least direct gap is 2.30 eV, at the zone-boundary point k = (0.5, 0, 0). Here k is in the reciprocal axes of the conventional cell.", "In r²SCAN without rVV10, G₀W₀'s two edge states lie 1.60 eV apart. With bare exact exchange in place of r²SCAN's exchange and correlation they would lie 7.2 eV apart, so screening takes back 5.0 eV. The quasiparticles' weights Z are 0.75 at the top and 0.77 at the bottom.", "Convergence: 20 k-points, with the screening and the empty bands cut off at 100 eV, give an unconverged 2.18 eV. Extrapolating the mesh, from 8 and 20 points, changes that by 0.00 eV. Extrapolating the basis, by runs with harder PAW files and cutoffs of up to 260 eV on a coarser mesh, and by a remainder that is fitted to higher cutoffs in small cells, changes it by +0.05 eV. The numerical error is about ±0.06 eV, mostly from the basis.", "Spin–orbit coupling narrows r²SCAN's gap by 0.05 eV, and with its effect on each edge G₀W₀ would give about 2.19 eV."], "on_the_method": {"caveats": ["The numerical error is about ±0.06 eV, mostly from the basis."], "uncertainty_of_the_calculation": {"band gap": "0.06 eV"}}}, "run_times": {"this_calculation": ["G₀W₀@r²SCAN quasiparticle energies with their ground state, 4 runs (12 atoms): from 1.7 min (2 k-points, 915 bands, 100 eV screening cutoff) to 39 min (2 k-points, 1,831 bands, 165 eV screening cutoff) on 4 vCPUs (Intel Xeon), summing to 51 min.", "G₀W₀@r²SCAN quasiparticle energies with their ground state, 2 runs (12 atoms): 9.6 min (20 k-points, 915 bands, 100 eV screening cutoff) and 29 min (2 k-points, 3,528 bands, 260 eV screening cutoff) on 16 vCPUs.", "r²SCAN+rVV10 single point with band energies, 2 runs (12 atoms, 30 k-points): 24 s (bands at 7 k-points) and 27 s (bands at 2 k-points) on 4 vCPUs (Intel Xeon).", "r²SCAN single point, 2 runs (12 atoms): 16 s (30 k-points) and 32 s (108 k-points) on 4 vCPUs (Intel Xeon).", "r²SCAN single point with band energies (12 atoms, 30 k-points, bands at 85 k-points): 11 s on 16 vCPUs (AMD EPYC).", "r²SCAN single point with band energies, 2 runs (12 atoms, 30 k-points): 16 s (bands at 22 k-points) and 18 s (bands at 2 k-points) on 4 vCPUs.", "r²SCAN+SOC single point with band energies (12 atoms, 30 k-points, with a search for the band edges over many further k-points): 9.8 min on 16 vCPUs (AMD EPYC).", "Together these used 16 vCPU-hours."]}}